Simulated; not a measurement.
{"formula": "CrNi14As", "space_group": "P4/mmm", "property": "magnetic ground state among collinear orders", "method": {"name": "r²SCAN", "program": "dft", "known_error": "On metals of V to Ni other than oxides and halides in our tests, it told rightly whether a magnet has a net moment or is an antiferromagnet in 82 of 96, made strong magnets' net moments 14% too large on average, and gave moments to 13 of 22 that have no magnetic order. Its competing phases and elements may have used any of our builds. Put on one zero, their energies agreed within 0.13 meV per atom in nine of ten, but about one magnetic run in fifty ended in another state."}, "notes": ["The moments are spins alone, and a site's is that within a sphere whose radius is about 0.4 of its atom's shortest bond.", "A label such as Ni1 counts that element's sites, in the structure's order.", "Moments that are too large can reverse the polarisation's sign, as they do in iron.", "r²SCAN puts the magnetic metals Cr, Fe and Co too low in energy beside many of their compounds, so one that has been made can seem unstable, most of all where that element is among its competing phases.", "In our tests r²SCAN made most magnetic metals' net moments too large, a few by over half. A weak moment can be several times too large, and even a large one may not be real."], "caution": "Some of these results are doubtful; see the notes after them.", "values": {"magnetic_order": "ferrimagnetic", "kind_of_order_is_decided_in_this_method": true, "net_moment_μB_per_formula_unit": 4.78, "magnetisation_T": 0.32, "site_moments_μB": {"Cr": -2.74, "Ni1": 0.9, "Ni2": 0.85, "Ni3": 0.76, "Ni4": 0.3, "Ni5": 0.57}, "spin_polarisation_at_fermi_level_percent": -77, "list_of_orders": [{"order": "parallel spins on Cr with Ni1, Ni2, Ni3, Ni4 and Ni5 opposed", "energy_meV_per_magnetic_atom": -6.2}, {"order": "parallel spins", "energy_meV_per_magnetic_atom": 0}, {"order": "spins opposed in none of the Cr–Cr pairs at 4.97 Å and 1/6 at 7.03 Å", "energy_meV_per_magnetic_atom": 15.7}, {"order": "spins opposed in half of the Cr–Cr pairs at 4.97 Å and 2/3 at 7.03 Å", "energy_meV_per_magnetic_atom": 29}, {"order": "spins opposed in all of the Cr–Cr pairs at 4.97 Å and none at 7.03 Å", "energy_meV_per_magnetic_atom": 51}]}, "structure": {"cell": {"a": 4.972, "c": 7.024}, "sites": [["Cr", "1a", 0, 0, 0], ["Ni", "1b", 0, 0, 0.5], ["Ni", "1d", 0.5, 0.5, 0.5], ["Ni", "2e", 0, 0.5, 0.5], ["Ni", "2f", 0, 0.5, 0], ["Ni", "8r", 0.2496, 0.2496, 0.2552], ["As", "1c", 0.5, 0.5, 0]], "relaxed_in": "r²SCAN", "starting_structure": "a calculated one from the Alexandria database"}, "ground_state": {"method": "r²SCAN", "program": "dft", "energy_above_hull_meV_per_atom": 59}, "notes_on_the_results": {"notes": ["By their coarse meshes of k-points, the list's energies can be several meV off.", "The polarisation is averaged over about 0.1 eV, and is negative since it favours the minority spin.", "Spins are parallel out to 2.49 Å, and opposed in all of the Cr–Ni5 pairs at 2.51 Å and in none of the Ni5–Ni5 pairs at 3.44 Å. That leaves out the Ni atoms with smaller moments.", "This is the lowest state found from nine collinear starts. The list's distances and energies, per magnetic atom, are from rougher runs with fewer k-points, on the structure relaxed from parallel spins. With the two compared states relaxed and with the full k-points, the best other state whose large spins aren't parallel lies 4.0 meV per magnetic atom higher. The best other state turns over less often than the simplest orders do, as with two layers up and two down, or unevenly, as with one spin in four. Against parallel spins, the lowest of the simplest lies at +32 meV per magnetic atom in the rougher runs. The list leaves out further states, from +32 up. The atoms that count as magnetic here are all of the Cr and 6/7 of the Ni."]}}